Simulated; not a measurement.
{"material": "P-4m2 AlGaAs₂(001) [zincblende (100)] on Pnma GeSe(001)", "family": "junctions of semiconductors and insulators", "design": {"substrate": "GeSe", "film": "AlGaAs2", "fit": 1}, "method": "One abrupt interface between two stoichiometric slabs in vacuum, at 0 K, with the film strained to the substrate. Indices are on the axes of each space group's standard setting. Each crystal was relaxed beforehand in r²SCAN+rVV10 in VASP. The learned potential PET-MAD ranked its faces and endings, and with D3 chose the arrangement, and but for magnetic metals and some other magnets set the film's thinning and inner displacements and each slab's far face, which DFT holds as they are. r²SCAN+rVV10 in our DFT code (PAW, 480 eV, dipole correction) relaxed up to 6 Å on each side of the interface, and the same atoms of each slab alone, for up to three pairs of endings. The values are those of the pair with the highest work of separation less the cost of its two cuts, which is the potential's less what the bare slabs gain in DFT. Band edges are those of the unstrained bulk crystals in HSE06, plus any spin–orbit shift from r²SCAN in VASP, lined up by the atoms' potentials in each slab's middle, and followed to the interface along any field there.", "check_against_measurements": {"summary": "The valence offsets were compared with published measurements on 103 pairs, whatever face was measured, and the conduction offsets on 40, many of them derived from measured gaps. They were 0.91 and 0.93 eV off (root mean square). Half of the valence offsets were within 0.38 eV, but 19 missed by over 1 eV, and the worst by 3.9 eV. Sorted afterwards, those with a face that is said to be made neutral by a partly filled plane, or with a warning of a field, did no better than predicting no change, and those with a gap of over 6 eV were about 1.2 eV off. The work and the dipole are unchecked. About a fifth of the library was added after this comparison: most of its magnets, ordered alloys and semimetals, every crystal of over 24 atoms, and those with Pr, Nd or a noble gas.", "properties": {"valence offset": {"bar": "missed, with a mean error in a change of 0.92 eV, against a bar of 0.35 and 1.76 for predicting no change", "least_change_taken_as_resolved": "0.95 eV"}, "conduction offset": {"bar": "missed, with a mean error in a change of 0.70 eV, against a bar of 0.35 and 1.42 for predicting no change", "least_change_taken_as_resolved": "0.95 eV"}}}, "warnings": ["Under this face, AlGaAs₂'s ordered cell has planes with unlike shares of Ga and Al, where a random alloy's are alike. So its bare levels and the values belong to this ordering and ending, and needn't be the alloy's.", "AlGaAs₂ is a small ordered cell, which stands for a crystal whose mixed atoms are usually disordered. Its gap and band edges may differ from a random one's by a few tenths of an eV.", "Nothing tests how far the two crystals would react in time, or whether this interface could be grown. Other faces, endings or oxygen contents can give very different values."], "caution": "Some of these results are doubtful; see the notes after them.", "substrate": {"formula": "GeSe", "space_group": "Pnma", "lattice_lengths_A": [10.904, 3.785, 4.571], "face": "(001)", "cells_in_the_ending": 1, "outer_planes_before_relaxing": "Ge, Se₂ at 1.8 Å, Ge at 2.3 Å", "on_the_relaxed_bare_face": "each element's outermost atom lies at a depth of 0.0 Å for Ge and 1.2 Å for Se", "hse06_gap_eV": 1.33, "r2scan_rvv10_gap_without_spin_orbit_coupling_eV": 1.04, "spin_orbit_coupling_included": true, "bare_ionisation_energy_eV": 4.86, "bare_electron_affinity_eV": 3.53}, "film": {"formula": "AlGaAs2", "space_group": "P-4m2", "lattice_lengths_A": [3.996, 3.996, 5.672], "face": "(001)", "cells_in_the_ending": 2, "outer_planes_before_relaxing": "Ga, As₂ at 1.4 Å, Al₂ at 2.8 Å", "on_the_relaxed_bare_face": "each element's outermost atom lies at a depth of 0.0 Å for Ga, 0.1 Å for As and 1.6 Å for Al", "note": "The lattice lengths are the unstrained crystal's, and the bare levels the strained film's.", "hse06_gap_eV": 1.75, "r2scan_rvv10_gap_without_spin_orbit_coupling_eV": 1.46, "spin_orbit_coupling_included": true, "bare_ionisation_energy_eV": 5.13, "bare_electron_affinity_eV": 3.38}, "fit": "8 cells of AlGaAs₂(001) on 3 of GeSe(001), with [110] along [100], in 123.8 Å² and 248 atoms; the film is strained by +0.5% and −3.5% in the plane and +1.6% along its normal", "values": {"valence_offset_eV": 0.2, "conduction_offset_eV": 0.62, "work_of_separation_J_per_m2": 0.54, "shortest_distance_across_A": 2.43, "interface_dipole_eV": 0.48, "alignment": "staggered (type II), with the lower conduction edge in GeSe and the higher valence edge in AlGaAs₂"}, "standard_errors": {}, "definitions": {"valence_offset_eV": "The film's valence edge less the substrate's.", "conduction_offset_eV": "The film's conduction edge less the substrate's.", "work_of_separation_J_per_m2": "The energy to part the interface into two relaxed slabs, with the film still strained.", "shortest_distance_across_A": "The shortest distance between an atom of the substrate and one of the film.", "interface_dipole_eV": "How far joining raises the film's levels against the substrate's, from where a common vacuum level puts them."}, "search": ["the learned potential PET-MAD, with D3's dispersion, relaxed 32 placings, and has a work of separation of 0.48 J/m² for this one", "GeSe ends, before relaxing and in one cell of its face, in Ge, Se₂ at 1.8 Å, Ge at 2.3 Å", "AlGaAs₂(001) is made neutral by a partly filled outer plane, and ends, before relaxing and in 2 cells of its face, in Ga, As₂ at 1.4 Å, Al₂ at 2.8 Å", "AlGaAs₂'s indices are on its ordered cell's axes, and its (001) is the (100) face of its parent zincblende"], "other_endings": [], "bonding": "shortest distance across 2.43 Å (Ga–Se, the film's atom first); contacts within 1.17 times their covalent radii and 0.7 Å of both atoms' shortest: Ga–Se 2.4 per nm² at 2.43–2.48 Å, As–Ge 3.2 per nm² at 2.46–2.58 Å, Ga–Ge 2.4 per nm² at 2.52–2.75 Å", "structure": {"cell_A": [[0.0, 10.904, 0.0], [-11.356, 0.0, 0.0], [0.0, 0.0, 60.48]], "symbols": "Ge Se Se Ge Ge Se Se Ge Ge Se Se Ge Ge Se Se Ge Ge Se Se Ge Ge Se Se Ge Ge Se Se Ge Ge Se Se Ge Ge Se Se Ge Ge Se Se Ge Ge Se Se Ge Ge Se Se Ge Ge Se Se Ge Ge Se Se Ge Ge Se Se Ge Ge Se Se Ge Ge Se Se Ge Ge Se Se Ge Ge Se Se Ge Ge Se Se Ge Ge Se Se Ge Ge Se Se Ge Ge Se Se Ge Ge Se Se Ge Ge Se Se Ge Ge Se Se Ge Ge Se Se Ge Ge Se Se Ge Ge Se Se Ge Ge Se Se Ge Ga As As Al Al As As Ga Ga As As Al Al As As Ga Ga As As Al Al As As Ga Ga As As Al Al As As Ga Ga As As Al Al As As Ga Ga As As Al Al As As Ga Ga As As Al Al As As Ga Ga As As Al Al As As Ga Ga As As Al Al As As Ga Ga As As Al Al As As Ga Ga As As Al Al As As Ga Ga As As Al Al As As Ga Ga As As Al Al As As Ga Ga As As Al Al As As Ga Ga As As Al Al As As Ga Ga As As Al Al As As Ga", "substrate_atoms": 120, "positions_from_the_learned_potential_A": [[-4.73, 0.51, 7.49], [-6.62, 1.53, 8.85], [-4.73, 9.2, 8.77], [-6.63, 4.1, 9.32], [-6.63, 9.58, 10.45], [-4.73, 3.81, 10.99], [-6.62, 7.09, 11.07], [-4.73, 1.29, 11.64], [-4.73, 6.82, 12.76], [-6.62, 1.61, 13.33], [-4.73, 9.29, 13.43], [-6.62, 4.11, 13.91], [-6.62, 9.56, 15.13], [-4.73, 3.84, 15.61], [-6.62, 7.06, 15.71], [-4.73, 1.34, 16.19], [-4.73, 6.8, 17.42], [-6.62, 1.61, 17.9], [-4.73, 9.29, 18.0], [-6.62, 4.11, 18.48], [-6.62, 9.56, 19.7], [-4.73, 3.84, 20.18], [-6.62, 7.06, 20.29], [-4.73, 1.34, 20.77], [-4.73, 6.8, 21.99], [-6.62, 1.61, 22.47], [-4.73, 9.29, 22.57], [-6.62, 4.11, 23.05], [-6.62, 9.56, 24.27], [-4.73, 3.84, 24.75], [-6.66, 7.08, 24.89], [-4.73, 1.34, 25.33], [-4.72, 6.72, 26.61], [-6.6, 1.59, 27.09], [-4.72, 9.3, 27.23], [-6.56, 3.94, 28.15], [-6.67, 9.8, 28.78], [-4.57, 2.99, 29.61], [-6.53, 7.13, 29.32], [-4.65, 7.29, 30.87], [-0.95, 0.51, 7.49], [-2.84, 1.53, 8.85], [-0.95, 9.2, 8.77], [-2.84, 4.1, 9.32], [-2.84, 9.58, 10.45], [-0.95, 3.81, 10.99], [-2.84, 7.09, 11.07], [-0.95, 1.29, 11.64], [-0.94, 6.82, 12.76], [-2.84, 1.61, 13.33], [-0.95, 9.29, 13.43], [-2.84, 4.11, 13.91], [-2.84, 9.56, 15.13], [-0.95, 3.84, 15.61], [-2.84, 7.06, 15.71], [-0.95, 1.34, 16.19], [-0.95, 6.8, 17.42], [-2.84, 1.61, 17.9], [-0.95, 9.29, 18.0], [-2.84, 4.11, 18.48], [-2.84, 9.56, 19.7], [-0.95, 3.84, 20.18], [-2.84, 7.06, 20.29], [-0.95, 1.34, 20.77], [-0.95, 6.8, 21.99], [-2.84, 1.61, 22.47], [-0.95, 9.29, 22.57], [-2.84, 4.11, 23.05], [-2.84, 9.56, 24.27], [-0.95, 3.84, 24.75], [-2.8, 7.07, 24.97], [-1.02, 1.31, 25.19], [-0.89, 6.75, 26.63], [-2.81, 1.43, 26.97], [-0.96, 9.27, 27.34], [-2.81, 3.8, 27.88], [-2.89, 9.16, 28.95], [-0.88, 3.4, 29.36], [-2.98, 6.72, 29.21], [-0.57, 6.46, 31.15], [-8.52, 0.51, 7.49], [-10.41, 1.53, 8.85], [-8.52, 9.2, 8.77], [-10.41, 4.1, 9.32], [-10.41, 9.58, 10.45], [-8.52, 3.81, 10.99], [-10.41, 7.09, 11.07], [-8.52, 1.29, 11.64], [-8.52, 6.82, 12.76], [-10.41, 1.61, 13.33], [-8.52, 9.29, 13.43], [-10.41, 4.11, 13.91], [-10.41, 9.56, 15.13], [-8.52, 3.84, 15.61], [-10.41, 7.06, 15.71], [-8.52, 1.34, 16.19], [-8.52, 6.8, 17.42], [-10.41, 1.61, 17.9], [-8.52, 9.29, 18.0], [-10.41, 4.11, 18.48], [-10.41, 9.56, 19.7], [-8.52, 3.84, 20.18], [-10.41, 7.06, 20.29], [-8.52, 1.34, 20.77], [-8.52, 6.8, 21.99], [-10.41, 1.61, 22.47], [-8.52, 9.29, 22.57], [-10.41, 4.11, 23.05], [-10.41, 9.56, 24.27], [-8.52, 3.84, 24.75], [-10.42, 7.07, 24.91], [-8.42, 1.35, 25.27], [-8.54, 6.83, 26.58], [-10.42, 1.58, 26.84], [-8.51, 9.37, 27.1], [-10.53, 4.05, 27.77], [-10.36, 10.42, 28.54], [-8.73, 3.29, 29.39], [-9.99, 7.91, 30.27], [-8.04, 6.6, 31.1], [-0.51, 1.38, 52.99], [-7.82, 5.24, 52.93], [-10.23, 2.97, 52.93], [-9.02, 6.84, 51.42], [-0.5, 4.11, 51.41], [-7.6, 2.74, 49.95], [-10.44, 5.48, 49.95], [-0.5, 1.38, 48.52], [-9.02, 4.11, 48.52], [-7.6, 5.47, 47.08], [-10.44, 2.75, 47.08], [-9.02, 6.83, 45.64], [-0.5, 4.11, 45.64], [-7.6, 2.74, 44.2], [-10.44, 5.47, 44.2], [-0.5, 1.38, 42.76], [-9.02, 4.11, 42.76], [-7.6, 5.47, 41.32], [-10.44, 2.75, 41.32], [-9.02, 6.83, 39.88], [-0.5, 4.11, 39.88], [-7.6, 2.74, 38.44], [-10.44, 5.47, 38.44], [-0.51, 1.37, 36.99], [-9.05, 4.07, 37.02], [-7.6, 5.47, 35.65], [-10.43, 2.7, 35.57], [-9.11, 6.8, 34.33], [-0.64, 3.93, 34.15], [-7.33, 2.56, 32.61], [-10.5, 5.37, 32.91], [-8.73, 4.23, 31.67], [-0.51, 6.83, 52.99], [-7.82, 10.69, 52.93], [-10.23, 8.42, 52.93], [-9.02, 1.38, 51.42], [-0.5, 9.56, 51.41], [-7.6, 8.19, 49.95], [-10.44, 0.02, 49.95], [-0.5, 6.83, 48.52], [-9.02, 9.56, 48.52], [-7.6, 0.02, 47.08], [-10.44, 8.2, 47.08], [-9.02, 1.38, 45.64], [-0.5, 9.56, 45.64], [-7.6, 8.2, 44.2], [-10.44, 0.02, 44.2], [-0.5, 6.83, 42.76], [-9.02, 9.56, 42.76], [-7.6, 0.02, 41.32], [-10.44, 8.2, 41.32], [-9.02, 1.38, 39.88], [-0.5, 9.56, 39.88], [-7.6, 8.2, 38.44], [-10.44, 0.02, 38.44], [-0.51, 6.84, 37.01], [-8.99, 9.58, 37.0], [-7.59, 0.01, 35.5], [-10.5, 8.29, 35.6], [-8.99, 1.44, 34.03], [-0.44, 9.74, 34.08], [-7.57, 8.14, 32.94], [-10.67, 0.41, 32.53], [-9.34, 9.47, 32.07], [-6.19, 1.38, 52.99], [-2.14, 5.24, 52.93], [-4.55, 2.97, 52.93], [-3.34, 6.84, 51.42], [-6.18, 4.11, 51.41], [-1.92, 2.74, 49.95], [-4.76, 5.48, 49.95], [-6.18, 1.38, 48.52], [-3.34, 4.11, 48.52], [-1.92, 5.47, 47.08], [-4.76, 2.75, 47.08], [-3.34, 6.83, 45.64], [-6.18, 4.11, 45.64], [-1.92, 2.74, 44.2], [-4.76, 5.47, 44.2], [-6.18, 1.38, 42.76], [-3.34, 4.11, 42.76], [-1.92, 5.47, 41.32], [-4.76, 2.75, 41.32], [-3.34, 6.83, 39.88], [-6.18, 4.11, 39.88], [-1.92, 2.74, 38.44], [-4.76, 5.47, 38.44], [-6.18, 1.39, 36.96], [-3.36, 4.09, 37.01], [-1.91, 5.43, 35.6], [-4.75, 2.77, 35.52], [-3.22, 6.85, 34.16], [-6.3, 4.07, 34.15], [-1.82, 2.49, 32.55], [-4.78, 5.6, 32.69], [-3.59, 3.78, 31.67], [-6.19, 6.83, 52.99], [-2.14, 10.69, 52.93], [-4.55, 8.42, 52.93], [-3.34, 1.38, 51.42], [-6.18, 9.56, 51.41], [-1.92, 8.19, 49.95], [-4.76, 0.02, 49.95], [-6.18, 6.83, 48.52], [-3.34, 9.56, 48.52], [-1.92, 0.02, 47.08], [-4.76, 8.2, 47.08], [-3.34, 1.38, 45.64], [-6.18, 9.56, 45.64], [-1.92, 8.2, 44.2], [-4.76, 0.02, 44.2], [-6.18, 6.83, 42.76], [-3.34, 9.56, 42.76], [-1.92, 0.02, 41.32], [-4.76, 8.2, 41.32], [-3.34, 1.38, 39.88], [-6.18, 9.56, 39.88], [-1.92, 8.2, 38.44], [-4.76, 0.02, 38.44], [-6.15, 6.86, 37.01], [-3.32, 9.57, 37.01], [-1.97, 0.05, 35.55], [-4.71, 8.2, 35.56], [-3.39, 1.35, 34.02], [-5.98, 9.68, 34.11], [-1.74, 8.17, 32.7], [-4.94, 0.23, 32.46], [-3.52, 9.43, 31.61]], "relaxed_positions_A": [[-4.73, 0.51, 7.49], [-6.62, 1.53, 8.85], [-4.73, 9.2, 8.77], [-6.63, 4.1, 9.32], [-6.63, 9.58, 10.45], [-4.73, 3.81, 10.99], [-6.62, 7.09, 11.07], [-4.73, 1.29, 11.64], [-4.73, 6.82, 12.76], [-6.62, 1.61, 13.33], [-4.73, 9.29, 13.43], [-6.62, 4.11, 13.91], [-6.62, 9.56, 15.13], [-4.73, 3.84, 15.61], [-6.62, 7.06, 15.71], [-4.73, 1.34, 16.19], [-4.73, 6.8, 17.42], [-6.62, 1.61, 17.9], [-4.73, 9.29, 18.0], [-6.62, 4.11, 18.48], [-6.62, 9.56, 19.7], [-4.73, 3.84, 20.18], [-6.62, 7.06, 20.29], [-4.73, 1.34, 20.77], [-4.73, 6.8, 21.99], [-6.62, 1.61, 22.47], [-4.73, 9.29, 22.57], [-6.62, 4.11, 23.05], [-6.62, 9.56, 24.27], [-4.73, 3.84, 24.75], [-6.65, 7.08, 24.91], [-4.74, 1.35, 25.33], [-4.7, 6.73, 26.65], [-6.6, 1.6, 27.07], [-4.72, 9.32, 27.21], [-6.58, 3.94, 28.13], [-6.67, 9.7, 28.79], [-4.6, 2.98, 29.57], [-6.53, 7.08, 29.26], [-4.65, 7.33, 30.82], [-0.95, 0.51, 7.49], [-2.84, 1.53, 8.85], [-0.95, 9.2, 8.77], [-2.84, 4.1, 9.32], [-2.84, 9.58, 10.45], [-0.95, 3.81, 10.99], [-2.84, 7.09, 11.07], [-0.95, 1.29, 11.64], [-0.94, 6.82, 12.76], [-2.84, 1.61, 13.33], [-0.95, 9.29, 13.43], [-2.84, 4.11, 13.91], [-2.84, 9.56, 15.13], [-0.95, 3.84, 15.61], [-2.84, 7.06, 15.71], [-0.95, 1.34, 16.19], [-0.95, 6.8, 17.42], [-2.84, 1.61, 17.9], [-0.95, 9.29, 18.0], [-2.84, 4.11, 18.48], [-2.84, 9.56, 19.7], [-0.95, 3.84, 20.18], [-2.84, 7.06, 20.29], [-0.95, 1.34, 20.77], [-0.95, 6.8, 21.99], [-2.84, 1.61, 22.47], [-0.95, 9.29, 22.57], [-2.84, 4.11, 23.05], [-2.84, 9.56, 24.27], [-0.95, 3.84, 24.75], [-2.8, 7.07, 24.97], [-1.03, 1.32, 25.18], [-0.89, 6.78, 26.64], [-2.82, 1.47, 26.96], [-1.0, 9.32, 27.27], [-2.82, 3.85, 27.87], [-2.88, 9.18, 28.96], [-0.88, 3.39, 29.34], [-2.94, 6.74, 29.18], [-0.6, 6.41, 31.17], [-8.52, 0.51, 7.49], [-10.41, 1.53, 8.85], [-8.52, 9.2, 8.77], [-10.41, 4.1, 9.32], [-10.41, 9.58, 10.45], [-8.52, 3.81, 10.99], [-10.41, 7.09, 11.07], [-8.52, 1.29, 11.64], [-8.52, 6.82, 12.76], [-10.41, 1.61, 13.33], [-8.52, 9.29, 13.43], [-10.41, 4.11, 13.91], [-10.41, 9.56, 15.13], [-8.52, 3.84, 15.61], [-10.41, 7.06, 15.71], [-8.52, 1.34, 16.19], [-8.52, 6.8, 17.42], [-10.41, 1.61, 17.9], [-8.52, 9.29, 18.0], [-10.41, 4.11, 18.48], [-10.41, 9.56, 19.7], [-8.52, 3.84, 20.18], [-10.41, 7.06, 20.29], [-8.52, 1.34, 20.77], [-8.52, 6.8, 21.99], [-10.41, 1.61, 22.47], [-8.52, 9.29, 22.57], [-10.41, 4.11, 23.05], [-10.41, 9.56, 24.27], [-8.52, 3.84, 24.75], [-10.42, 7.07, 24.88], [-8.4, 1.34, 25.26], [-8.55, 6.84, 26.58], [-10.42, 1.58, 26.82], [-8.5, 9.4, 27.04], [-10.52, 4.04, 27.76], [-10.37, 10.39, 28.5], [-8.72, 3.23, 29.38], [-10.0, 7.83, 30.18], [-8.02, 6.55, 31.07], [-0.5, 1.4, 52.97], [-7.81, 5.26, 52.91], [-10.22, 2.99, 52.92], [-9.02, 6.85, 51.41], [-0.5, 4.13, 51.39], [-7.59, 2.75, 49.94], [-10.43, 5.49, 49.94], [-0.49, 1.4, 48.51], [-9.01, 4.12, 48.51], [-7.59, 5.49, 47.07], [-10.43, 2.76, 47.07], [-9.01, 6.85, 45.63], [-0.5, 4.12, 45.63], [-7.59, 2.76, 44.19], [-10.43, 5.49, 44.19], [-0.49, 1.4, 42.75], [-9.01, 4.12, 42.75], [-7.59, 5.49, 41.31], [-10.43, 2.76, 41.31], [-9.01, 6.85, 39.87], [-0.5, 4.12, 39.87], [-7.59, 2.76, 38.43], [-10.43, 5.49, 38.43], [-0.5, 1.38, 36.99], [-9.04, 4.09, 37.0], [-7.59, 5.49, 35.63], [-10.42, 2.7, 35.55], [-9.1, 6.82, 34.3], [-0.65, 3.92, 34.14], [-7.32, 2.56, 32.59], [-10.49, 5.37, 32.9], [-8.75, 4.21, 31.65], [-0.5, 6.85, 52.97], [-7.81, 10.71, 52.91], [-10.22, 8.44, 52.92], [-9.02, 1.4, 51.41], [-0.5, 9.58, 51.39], [-7.59, 8.2, 49.94], [-10.43, 0.04, 49.94], [-0.49, 6.85, 48.51], [-9.01, 9.57, 48.51], [-7.59, 0.04, 47.07], [-10.43, 8.21, 47.07], [-9.01, 1.4, 45.63], [-0.5, 9.58, 45.63], [-7.59, 8.21, 44.19], [-10.43, 0.03, 44.19], [-0.49, 6.85, 42.75], [-9.01, 9.57, 42.75], [-7.59, 0.04, 41.31], [-10.43, 8.21, 41.31], [-9.01, 1.4, 39.87], [-0.5, 9.58, 39.87], [-7.59, 8.21, 38.43], [-10.43, 0.03, 38.43], [-0.51, 6.85, 37.0], [-8.99, 9.59, 36.99], [-7.58, 0.02, 35.5], [-10.5, 8.29, 35.59], [-8.98, 1.42, 34.02], [-0.43, 9.75, 34.09], [-7.58, 8.17, 32.86], [-10.66, 0.38, 32.5], [-9.37, 9.44, 31.96], [-6.18, 1.4, 52.97], [-2.13, 5.26, 52.91], [-4.55, 2.99, 52.92], [-3.34, 6.85, 51.41], [-6.18, 4.13, 51.39], [-1.91, 2.75, 49.94], [-4.76, 5.49, 49.94], [-6.17, 1.4, 48.51], [-3.33, 4.12, 48.51], [-1.92, 5.49, 47.07], [-4.75, 2.76, 47.07], [-3.34, 6.85, 45.63], [-6.17, 4.12, 45.63], [-1.91, 2.76, 44.19], [-4.75, 5.49, 44.19], [-6.17, 1.4, 42.75], [-3.33, 4.12, 42.75], [-1.92, 5.49, 41.31], [-4.75, 2.76, 41.31], [-3.34, 6.85, 39.87], [-6.17, 4.12, 39.87], [-1.91, 2.76, 38.43], [-4.75, 5.49, 38.43], [-6.18, 1.41, 36.96], [-3.35, 4.11, 37.0], [-1.9, 5.44, 35.58], [-4.75, 2.79, 35.52], [-3.22, 6.86, 34.14], [-6.31, 4.08, 34.13], [-1.83, 2.5, 32.52], [-4.77, 5.63, 32.64], [-3.59, 3.8, 31.63], [-6.18, 6.85, 52.97], [-2.13, 10.71, 52.91], [-4.55, 8.44, 52.92], [-3.34, 1.4, 51.41], [-6.18, 9.58, 51.39], [-1.91, 8.2, 49.94], [-4.76, 0.04, 49.94], [-6.17, 6.85, 48.51], [-3.33, 9.57, 48.51], [-1.92, 0.04, 47.07], [-4.75, 8.21, 47.07], [-3.34, 1.4, 45.63], [-6.17, 9.58, 45.63], [-1.91, 8.21, 44.19], [-4.75, 0.03, 44.19], [-6.17, 6.85, 42.75], [-3.33, 9.57, 42.75], [-1.92, 0.04, 41.31], [-4.75, 8.21, 41.31], [-3.34, 1.4, 39.87], [-6.17, 9.58, 39.87], [-1.91, 8.21, 38.43], [-4.75, 0.03, 38.43], [-6.15, 6.87, 37.01], [-3.31, 9.59, 37.0], [-1.96, 0.07, 35.54], [-4.7, 8.2, 35.55], [-3.39, 1.38, 34.03], [-5.98, 9.68, 34.11], [-1.71, 8.18, 32.69], [-4.93, 0.23, 32.47], [-3.49, 9.46, 31.62]], "largest_force_eV_per_A": 0.017}, "notes_on_the_results": {"warnings": ["AlGaAs₂'s bare levels, and so the dipole, are those of its partly filled plane, and may be far from a real surface's. So may the line-up, where the crystals hardly bond.", "The calculated cell of GeSe differs in shape from its measured one by over 5%, so the fit and the strains may not be the real crystal's.", "Alone, the slab of AlGaAs₂ has rearranged, moving an atom of Ga by 1.2 Å. Its bare levels are that slab's, and the work is measured against it."]}, "run_times": ["structure search with the learned potential PET-MAD and D3 (248 atoms): 496 s on 16 vCPUs (AMD EPYC).", "r²SCAN+rVV10 potentials and edges of a bulk crystal in our DFT code, 2 runs (4 to 8 atoms): 7 s each on 16 vCPUs (AMD EPYC, Intel Xeon).", "HSE06 band edges of a bulk crystal in our DFT code, 2 runs (4 to 8 atoms): 9 to 10 s each on 16 vCPUs (AMD EPYC).", "r²SCAN+rVV10 relaxation of a slab in our DFT code, 3 runs (120 to 248 atoms): 154 to 1,405 s each on 16 vCPUs (AMD EPYC).", "r²SCAN+rVV10 single point of a slab in our DFT code, 3 runs (120 to 248 atoms): 97 to 953 s each on 16 vCPUs (AMD EPYC, Intel Xeon)."]}